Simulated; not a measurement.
{"material": "amorphous Y₀.₆Al₀.₄O₀.₉₁N₀.₃₉ on Si", "family": "amorphous insulators on silicon, germanium and other cubic channels", "design": {"channel": "Si", "host": "Y", "guest": "Al", "share": 0.4, "nitrogen": 0.3}, "what": "one cell of amorphous Y₀.₆Al₀.₄O₀.₉₁N₀.₃₉", "formula": "Al20Y30N20O45", "method": "Quenched from the melt with the learned potential PET-MAD, which also gave the vibrations, and relaxed with its cell in r²SCAN (our DFT code). The gap with vibrations is from one snapshot, so its difference from the gap at rest is noisy. A gap is at Γ. It passes over one filled level for every 20 anions, and up to as many empty ones that are spread over fewer than ten atoms. The optical permittivity is from r²SCAN in VASP.", "check_against_measurements": {"summary": "This method failed its check, against internal photoemission from one group on 12 channels and photoemission from seven groups on silicon. Between channels, a change in the insulator's conduction edge over the channel's valence edge was 0.68 eV off (root mean square), where 0.5 was allowed and predicting no change gives 0.70. A change of insulator was 0.69 eV off for electrons, against 0.64, and 0.87 for holes, against 0.92. Without silica, both were about twice as far off as predicting no change. Against internal photoemission, the conduction edges of insulators other than silica lay 0.5 eV too low on silicon, on average, and 0.5 eV too high on germanium. Barriers for holes were 0.7 eV too high on average, and Al₂O₃'s and HfO₂'s on silicon 0.9 to 2.3 eV too high. Nine of the alloy channels weren't compared, SiGe among them. The channel's gap, which the barrier for electrons subtracts, is unchecked, as are the density, the permittivity and the bonds.", "properties": {}}, "caveats": ["By our own rule, a cell is partly crystallised if its cations' strongest Bragg peak is over half a perfect crystal's. Glassy ones have 0.15 to 0.4 of it, and some lie between.", "The hybrid's gaps of these glasses can miss those of real films by about 2 eV either way. Silica's is 9.9 eV against a measured 8.9 (Afanas'ev and Stesmans, 2000)."], "quench_ps": 13.8, "partly_crystallised": false, "density_g_cm3": 4.322, "optical_permittivity_zz": 4.081, "gap_ev": {"r2scan": 2.908, "hse06": 3.67, "dielectric_dependent_pbe0": 4.356, "dielectric_dependent_pbe0_with_vibrations": 4.405}, "cations": {"Al": {"anions_around": 4.05, "median_bond_angstrom": 1.831}, "Y": {"anions_around": 5.733, "median_bond_angstrom": 2.305}}, "largest_force_left_ev_angstrom": 0.051, "structure_from_learned_potential": {"lattice_angstrom": [[11.753, 0.0, 0.0], [0.0, 11.753, 0.0], [0.0, 0.0, 11.753]], "sites_fractional": [["N", 0.0279, 0.4787, 0.1508], ["Al", 0.5395, 0.4485, 0.8313], ["N", 0.4474, 0.0363, 0.1091], ["N", 0.2407, 0.9986, 0.7687], ["Al", 0.3647, 0.0975, 0.7991], ["O", 0.3889, 0.1329, 0.6449], ["Y", 0.1149, 0.8901, 0.1509], ["Y", 0.0506, 0.9806, 0.6941], ["Y", 0.2721, 0.5797, 0.758], ["Y", 0.3614, 0.5639, 0.4431], ["O", 0.4487, 0.7211, 0.3824], ["Al", 0.6956, 0.559, 0.2265], ["O", 0.6659, 0.8283, 0.7799], ["Y", 0.6341, 0.9715, 0.1044], ["O", 0.0055, 0.7381, 0.0871], ["Y", 0.9353, 0.5585, 0.0185], ["Al", 0.33, 0.0265, 0.2116], ["Y", 0.6988, 0.2935, 0.6652], ["N", 0.8851, 0.6638, 0.8295], ["Y", 0.1899, 0.5783, 0.1026], ["N", 0.9506, 0.9271, 0.2532], ["N", 0.0781, 0.2651, 0.9811], ["Y", 0.011, 0.9267, 0.4346], ["O", 0.226, 0.7004, 0.5062], ["O", 0.5519, 0.5897, 0.1956], ["Y", 0.9776, 0.2851, 0.8209], ["O", 0.7922, 0.2165, 0.8153], ["N", 0.1129, 0.2926, 0.2591], ["Y", 0.2313, 0.3677, 0.9158], ["N", 0.5225, 0.8193, 0.0104], ["O", 0.3608, 0.6528, 0.0647], ["Y", 0.3101, 0.8491, 0.4358], ["N", 0.352, 0.7483, 0.8129], ["O", 0.5382, 0.6012, 0.9091], ["O", 0.998, 0.8125, 0.5967], ["O", 0.2754, 0.9066, 0.9823], ["O", 0.9058, 0.0286, 0.5513], ["Al", 0.0831, 0.6976, 0.5456], ["Y", 0.4748, 0.4808, 0.0687], ["N", 0.1761, 0.9662, 0.5276], ["Y", 0.8278, 0.7881, 0.6814], ["Al", 0.4294, 0.7065, 0.9431], ["Y", 0.5576, 0.2801, 0.3341], ["N", 0.4199, 0.3713, 0.4213], ["Al", 0.1559, 0.1491, 0.2869], ["Al", 0.2405, 0.8569, 0.8428], ["Y", 0.4475, 0.763, 0.1979], ["O", 0.7757, 0.8557, 0.0395], ["O", 0.6949, 0.0862, 0.2474], ["O", 0.7078, 0.9476, 0.4599], ["N", 0.7573, 0.6671, 0.3223], ["Al", 0.424, 0.9421, 0.9843], ["O", 0.31, 0.4957, 0.6039], ["O", 0.9137, 0.427, 0.6895], ["Y", 0.4978, 0.798, 0.7001], ["Al", 0.0468, 0.6586, 0.813], ["O", 0.1391, 0.3839, 0.7515], ["O", 0.0405, 0.1069, 0.3735], ["O", 0.4787, 0.0122, 0.855], ["O", 0.8738, 0.9483, 0.7884], ["Al", 0.5148, 0.0621, 0.5703], ["Al", 0.6223, 0.0055, 0.3505], ["O", 0.7657, 0.6082, 0.0929], ["Al", 0.834, 0.515, 0.786], ["Y", 0.9948, 0.213, 0.5192], ["N", 0.652, 0.1028, 0.6398], ["N", 0.1282, 0.5734, 0.9132], ["N", 0.5858, 0.3664, 0.9585], ["O", 0.6799, 0.4269, 0.5271], ["Y", 0.6298, 0.7564, 0.4323], ["O", 0.3837, 0.4653, 0.8457], ["Y", 0.7533, 0.2862, 0.9899], ["O", 0.0421, 0.9771, 0.9985], ["Y", 0.8792, 0.119, 0.2589], ["Al", 0.6605, 0.558, 0.6035], ["N", 0.8018, 0.2244, 0.4575], ["Y", 0.6798, 0.7175, 0.9467], ["Y", 0.3033, 0.3433, 0.2602], ["O", 0.2934, 0.4257, 0.0852], ["O", 0.4729, 0.3068, 0.1743], ["Y", 0.1742, 0.1006, 0.9734], ["O", 0.5356, 0.1039, 0.4237], ["Al", 0.0295, 0.3198, 0.1237], ["Al", 0.8537, 0.6183, 0.4362], ["O", 0.2407, 0.5252, 0.301], ["Al", 0.0598, 0.4488, 0.6446], ["N", 0.3283, 0.2014, 0.9038], ["Al", 0.7734, 0.3792, 0.4167], ["O", 0.857, 0.4276, 0.9085], ["O", 0.8859, 0.4721, 0.4143], ["N", 0.4334, 0.9258, 0.5749], ["O", 0.1835, 0.0672, 0.1588], ["Y", 0.061, 0.4679, 0.3396], ["O", 0.8869, 0.2514, 0.1333], ["O", 0.0008, 0.6619, 0.4245], ["Y", 0.4846, 0.2031, 0.0117], ["O", 0.5909, 0.8796, 0.2739], ["O", 0.686, 0.5066, 0.7488], ["O", 0.0813, 0.3811, 0.5155], ["N", 0.7675, 0.6621, 0.5592], ["Y", 0.3792, 0.3314, 0.6012], ["O", 0.3061, 0.1433, 0.3112], ["N", 0.2905, 0.877, 0.2495], ["Al", 0.2945, 0.0023, 0.6187], ["O", 0.6963, 0.4129, 0.2873], ["O", 0.5303, 0.3534, 0.7066], ["Al", 0.7642, 0.0764, 0.5285], ["O", 0.0803, 0.6017, 0.6674], ["O", 0.03, 0.165, 0.6932], ["O", 0.0962, 0.8055, 0.8179], ["Y", 0.8528, 0.7757, 0.197], ["O", 0.5377, 0.6469, 0.5901], ["Y", 0.9372, 0.8556, 0.9367], ["Y", 0.7019, 0.0366, 0.8139], ["O", 0.6632, 0.1139, 0.9863]]}, "structure_after_r2scan": {"lattice_angstrom": [[11.566, 0.272, 0.208], [0.272, 11.71, 0.009], [0.208, 0.009, 11.944]], "sites_fractional": [["N", 0.0223, 0.4821, 0.1523], ["Al", 0.5401, 0.4485, 0.8325], ["N", 0.4433, 0.0362, 0.1024], ["N", 0.2382, 0.9986, 0.7684], ["Al", 0.3613, 0.0954, 0.7983], ["O", 0.3835, 0.1357, 0.6478], ["Y", 0.1177, 0.8892, 0.146], ["Y", 0.048, 0.983, 0.6892], ["Y", 0.2815, 0.5891, 0.7576], ["Y", 0.3567, 0.562, 0.4325], ["O", 0.4531, 0.7163, 0.3836], ["Al", 0.697, 0.5587, 0.2312], ["O", 0.6713, 0.8322, 0.7879], ["Y", 0.6317, 0.9708, 0.1079], ["O", 0.0179, 0.7352, 0.0845], ["Y", 0.9376, 0.549, 0.0112], ["Al", 0.3269, 0.0239, 0.2076], ["Y", 0.692, 0.2929, 0.6649], ["N", 0.8837, 0.6608, 0.8302], ["Y", 0.1847, 0.579, 0.1038], ["N", 0.9507, 0.921, 0.255], ["N", 0.0713, 0.2749, 0.9779], ["Y", 0.0157, 0.9279, 0.4328], ["O", 0.221, 0.7076, 0.4907], ["O", 0.5515, 0.586, 0.1957], ["Y", 0.9821, 0.2876, 0.8132], ["O", 0.7945, 0.2159, 0.8099], ["N", 0.1085, 0.2942, 0.2557], ["Y", 0.2303, 0.3731, 0.9134], ["N", 0.522, 0.8159, 0.0136], ["O", 0.3576, 0.6536, 0.0696], ["Y", 0.3146, 0.8541, 0.4365], ["N", 0.3556, 0.7508, 0.8216], ["O", 0.5449, 0.5979, 0.9157], ["O", 0.999, 0.8139, 0.5921], ["O", 0.2713, 0.9108, 0.9829], ["O", 0.9078, 0.0331, 0.5514], ["Al", 0.0813, 0.6929, 0.5422], ["Y", 0.4767, 0.4792, 0.0712], ["N", 0.1765, 0.975, 0.5293], ["Y", 0.8304, 0.7864, 0.6849], ["Al", 0.4305, 0.7045, 0.9486], ["Y", 0.561, 0.2771, 0.333], ["N", 0.4118, 0.3668, 0.4187], ["Al", 0.1516, 0.1501, 0.2832], ["Al", 0.2376, 0.8602, 0.8466], ["Y", 0.4501, 0.7585, 0.2001], ["O", 0.7778, 0.8485, 0.0467], ["O", 0.6881, 0.0892, 0.2458], ["O", 0.7144, 0.9512, 0.4549], ["N", 0.7561, 0.6636, 0.3278], ["Al", 0.4229, 0.9408, 0.9826], ["O", 0.3158, 0.5097, 0.6002], ["O", 0.9304, 0.4306, 0.6898], ["Y", 0.5001, 0.815, 0.7139], ["Al", 0.0467, 0.6542, 0.8101], ["O", 0.1651, 0.3743, 0.7371], ["O", 0.0356, 0.1064, 0.3687], ["O", 0.4764, 0.0009, 0.848], ["O", 0.8767, 0.9457, 0.7896], ["Al", 0.5141, 0.0645, 0.5716], ["Al", 0.6225, 0.0071, 0.352], ["O", 0.7688, 0.6069, 0.0981], ["Al", 0.8357, 0.5135, 0.7833], ["Y", 0.9945, 0.2179, 0.5141], ["N", 0.6494, 0.1014, 0.6409], ["N", 0.1269, 0.5647, 0.9081], ["N", 0.5855, 0.3602, 0.9544], ["O", 0.6741, 0.4335, 0.5325], ["Y", 0.6253, 0.7609, 0.442], ["O", 0.3846, 0.4755, 0.8521], ["Y", 0.7559, 0.2791, 0.9843], ["O", 0.0373, 0.9805, 0.9982], ["Y", 0.8755, 0.1172, 0.2589], ["Al", 0.6581, 0.5637, 0.6108], ["N", 0.7934, 0.2239, 0.4561], ["Y", 0.6849, 0.7137, 0.9516], ["Y", 0.3035, 0.3391, 0.2591], ["O", 0.2947, 0.4203, 0.0819], ["O", 0.4793, 0.3046, 0.1746], ["Y", 0.1686, 0.1055, 0.9754], ["O", 0.5343, 0.1076, 0.4285], ["Al", 0.0234, 0.3219, 0.126], ["Al", 0.8509, 0.6122, 0.4414], ["O", 0.2376, 0.5257, 0.2928], ["Al", 0.079, 0.4467, 0.6401], ["N", 0.3267, 0.1989, 0.9052], ["Al", 0.7665, 0.38, 0.4207], ["O", 0.854, 0.4252, 0.9041], ["O", 0.8847, 0.4629, 0.4225], ["N", 0.4377, 0.9275, 0.5728], ["O", 0.178, 0.0683, 0.1568], ["Y", 0.0582, 0.4678, 0.3384], ["O", 0.8836, 0.2499, 0.135], ["O", 0.9996, 0.6498, 0.4286], ["Y", 0.4813, 0.2043, 0.0112], ["O", 0.5855, 0.8838, 0.2788], ["O", 0.687, 0.5015, 0.7483], ["O", 0.0981, 0.3788, 0.5108], ["N", 0.7685, 0.6633, 0.5656], ["Y", 0.3661, 0.3358, 0.6028], ["O", 0.3026, 0.1399, 0.3051], ["N", 0.2881, 0.8772, 0.2518], ["Al", 0.2936, 0.007, 0.6186], ["O", 0.6954, 0.414, 0.2932], ["O", 0.5213, 0.3566, 0.7079], ["Al", 0.7632, 0.0777, 0.5265], ["O", 0.0876, 0.6014, 0.6656], ["O", 0.0301, 0.1694, 0.6831], ["O", 0.0981, 0.7999, 0.8181], ["Y", 0.8594, 0.7671, 0.2002], ["O", 0.538, 0.6625, 0.6054], ["Y", 0.9394, 0.8564, 0.9394], ["Y", 0.7024, 0.036, 0.812], ["O", 0.6637, 0.1085, 0.9846]]}, "run_times": ["r²SCAN and HSE06 on the channel's crystal in our DFT code (8 atoms): 26 s on 16 vCPUs (Intel Xeon).", "melt, quench and vibrations of the glass with PET-MAD, 6 runs (115 atoms): 888 to 2,512 s each on 4 vCPUs (AMD EPYC, Intel Xeon).", "r²SCAN relaxation of the glass in our DFT code, 6 runs (115 atoms): 103 to 400 s each on 16 vCPUs (AMD EPYC, Intel Xeon).", "levels of the glass in our DFT code, once with HSE06 and twice with dielectric-dependent PBE0, 6 runs (115 atoms): 204 to 385 s each on 16 vCPUs (AMD EPYC, Intel Xeon).", "melt and quench of the insulator on the channel with PET-MAD, 10 runs (224 atoms): 1,008 to 1,258 s each on 16 vCPUs (AMD EPYC).", "r²SCAN relaxation of the stack in our DFT code, 10 runs (224 atoms): 82 to 234 s each on 16 vCPUs (AMD EPYC, Intel Xeon)."]}